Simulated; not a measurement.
{"formula": "Ta3S5", "space_group": "P1", "property": "surface energy and work function", "of": {"face": "(1 0 0)", "terminations": ["S, with TaS at 0.15 Å, S at 0.69 Å, S at 0.86 Å, Ta at 0.95 Å and TaS at 1.33 Å beneath it as cut", "Ta, with S at 0.10 Å, S at 0.25 Å, TaS at 0.77 Å, S at 0.94 Å and TaS at 1.45 Å beneath it as cut"]}, "method": {"name": "r²SCAN on a slab", "program": "dft", "known_error": "In our r²SCAN tests, work functions were 0.2 eV too low on average and up to 0.7 (37 faces of 16 crystals), and five elements' mean surface energies within 21% of measurement; compounds' are untested."}, "notes": ["The surface stress is rough: in our test on one face of a metal, it went from 0.8 to 1.9 N/m with the mesh and the thickness.", "The cut breaks 12.3 Ta–S (2.37 to 2.51 Å) and 8.6 Ta–Ta (3.25 to 3.38 Å) bonds per nm², for the two new faces together.", "The slab's two sides differ, so its energy and stress are their means, and any pair of numbers is in the order of the terminations.", "The slab is bare and stoichiometric. A learned potential (PET-OMat) chose its cut and starting positions, from which r²SCAN relaxed it, with its middle held. A reconstruction may have been missed, and no other thickness was tried.", "The values leave out spin–orbit coupling."], "caution": "Some of these results are doubtful; see the notes after them.", "values": {"mean_surface_energy_J_per_m2": 0.98, "work_function_eV": [4.85, 4.58], "mean_tensile_surface_stress_averaged_over_directions_N_per_m": 0.9, "outer_atoms_move_out_from_slab_middle_A": [{"S": 0.02}, {"Ta": -0.4}]}, "structure": {"cell": {"a": 7.875, "b": 8.832, "c": 9.192, "alpha": 93.97, "beta": 95.14, "gamma": 113.4}, "sites": [["Ta", "1a", 0, 0, 0], ["Ta", "1a", 0.0306, 0.8968, 0.5038], ["Ta", "1a", 0.1412, 0.3086, 0.6042], ["Ta", "1a", 0.233, 0.7051, 0.703], ["Ta", "1a", 0.3391, 0.1039, 0.8016], ["Ta", "1a", 0.4346, 0.5026, 0.8957], ["Ta", "1a", 0.544, 0.908, 0.0031], ["Ta", "1a", 0.5924, 0.3949, 0.5974], ["Ta", "1a", 0.6381, 0.303, 0.1068], ["Ta", "1a", 0.7394, 0.7068, 0.2016], ["Ta", "1a", 0.8385, 0.1032, 0.3004], ["Ta", "1a", 0.9357, 0.5042, 0.4033], ["S", "1a", 0.0038, 0.0539, 0.7336], ["S", "1a", 0.0452, 0.9534, 0.249], ["S", "1a", 0.1065, 0.4529, 0.8319], ["S", "1a", 0.1321, 0.3565, 0.3424], ["S", "1a", 0.2078, 0.8539, 0.9343], ["S", "1a", 0.2295, 0.7528, 0.4433], ["S", "1a", 0.3038, 0.2536, 0.0315], ["S", "1a", 0.3251, 0.1427, 0.5354], ["S", "1a", 0.4119, 0.6562, 0.1267], ["S", "1a", 0.431, 0.5672, 0.6347], ["S", "1a", 0.5085, 0.0504, 0.2313], ["S", "1a", 0.5318, 0.9544, 0.7408], ["S", "1a", 0.6016, 0.4526, 0.3321], ["S", "1a", 0.6411, 0.354, 0.8483], ["S", "1a", 0.704, 0.8527, 0.4275], ["S", "1a", 0.7321, 0.7473, 0.9325], ["S", "1a", 0.8046, 0.2512, 0.5308], ["S", "1a", 0.8382, 0.1702, 0.0401], ["S", "1a", 0.8986, 0.6492, 0.6347], ["S", "1a", 0.933, 0.5556, 0.1444]], "relaxed_in": "r²SCAN", "starting_structure": "a guess, made by putting other elements into another crystal's structure, and relaxing or resizing it with learned potentials", "slab": {"atoms": 64, "thickness_A": 14.3, "surface_cell": {"a": 8.83, "b": 9.19, "gamma": 94.0}}}, "ground_state": {"method": "r²SCAN", "program": "dft", "energy_above_hull_meV_per_atom": 0, "magnetic_order": "none"}, "notes_on_the_results": {"notes": ["Relaxing forms new Ta–S bonds of 2.43 Å in place of severed ones.", "It moves S atoms by up to 2.1 Å, so the values are of a face that has rearranged, and may no longer end as it was cut.", "Another cut of this face gives 0.94 J/m², as the mean of its two sides.", "The remaining notes are on the crystal's structure and ground state.", "The ground state's bands, in r²SCAN, touch or overlap only slightly, and that functional can close a real gap."]}, "run_times": {"this_property": ["The learned potential PET-OMat, first guess at the structure, which DFT may not use (32 atoms): 11 s on 4 vCPUs (AMD EPYC).", "The learned potential PET-OMat, screening and relaxations of candidate slabs, 4 runs: from 67 s (at most 112 atoms, 1 face) to 3.9 min (at most 112 atoms, 12 faces) on 16 vCPUs (AMD EPYC), summing to 9.7 min.", "r²SCAN relaxation in a fixed cell, 6 runs (64 atoms, cell with vacuum): from 2.7 min (25 k-points, 7 steps) to 5.2 min (20 k-points, 13 steps) on 16 vCPUs (AMD EPYC), summing to 24 min.", "r²SCAN single point, 9 runs: from 2.0 min to 3.0 min (both of those: 64 atoms, 35 k-points, cell with vacuum) on 16 vCPUs (AMD EPYC), summing to 22 min.", "Together these used 15 vCPU-hours.", "These runs were for 6 cuts of its faces together."]}}